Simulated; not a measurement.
{"material": "amorphous Si₀.₈Ga₀.₂O₁.₃₈N₀.₃₅ on Ga₂AsSb", "family": "amorphous insulators on silicon, germanium and other cubic channels", "design": {"channel": "Ga2AsSb", "host": "Si", "guest": "Ga", "share": 0.2, "nitrogen": 0.2}, "what": "one cell of amorphous Si₀.₈Ga₀.₂O₁.₃₈N₀.₃₅", "formula": "Ga9N15O61Si35", "method": "Quenched from the melt with the learned potential PET-MAD, which also gave the vibrations, and relaxed with its cell in r²SCAN (our DFT code). The gap with vibrations is from one snapshot, so its difference from the gap at rest is noisy. A gap is at Γ. It passes over one filled level for every 20 anions, and up to as many empty ones that are spread over fewer than ten atoms. The optical permittivity is from r²SCAN in VASP.", "check_against_measurements": {"summary": "This method failed its check, against internal photoemission from one group on 12 channels and photoemission from seven groups on silicon. Between channels, a change in the insulator's conduction edge over the channel's valence edge was 0.68 eV off (root mean square), where 0.5 was allowed and predicting no change gives 0.70. A change of insulator was 0.69 eV off for electrons, against 0.64, and 0.87 for holes, against 0.92. Without silica, both were about twice as far off as predicting no change. Against internal photoemission, the conduction edges of insulators other than silica lay 0.5 eV too low on silicon, on average, and 0.5 eV too high on germanium. Barriers for holes were 0.7 eV too high on average, and Al₂O₃'s and HfO₂'s on silicon 0.9 to 2.3 eV too high. Nine of the alloy channels weren't compared, SiGe among them. The channel's gap, which the barrier for electrons subtracts, is unchecked, as are the density, the permittivity and the bonds.", "properties": {}}, "caveats": ["By our own rule, a cell is partly crystallised if its cations' strongest Bragg peak is over half a perfect crystal's. Glassy ones have 0.15 to 0.4 of it, and some lie between.", "The hybrid's gaps of these glasses can miss those of real films by about 2 eV either way. Silica's is 9.9 eV against a measured 8.9 (Afanas'ev and Stesmans, 2000)."], "quench_ps": 13.8, "partly_crystallised": false, "density_g_cm3": 2.801, "optical_permittivity_zz": 2.619, "gap_ev": {"r2scan": 4.123, "hse06": 5.215, "dielectric_dependent_pbe0": 7.256, "dielectric_dependent_pbe0_with_vibrations": 6.988}, "cations": {"Ga": {"anions_around": 3.667, "median_bond_angstrom": 1.845}, "Si": {"anions_around": 4.0, "median_bond_angstrom": 1.64}}, "largest_force_left_ev_angstrom": 0.043, "structure_from_learned_potential": {"lattice_angstrom": [[11.926, 0.0, 0.0], [0.0, 11.926, 0.0], [0.0, 0.0, 11.926]], "sites_fractional": [["O", 0.5226, 0.5253, 0.581], ["O", 0.2026, 0.932, 0.4633], ["O", 0.8639, 0.6479, 0.532], ["N", 0.5169, 0.1376, 0.5851], ["O", 0.4007, 0.7162, 0.591], ["Si", 0.9932, 0.9422, 0.6727], ["Ga", 0.6599, 0.8039, 0.6502], ["O", 0.8105, 0.695, 0.3277], ["O", 0.4343, 0.0617, 0.2824], ["O", 0.2429, 0.7368, 0.4252], ["O", 0.1867, 0.277, 0.7593], ["O", 0.7218, 0.8615, 0.8847], ["Si", 0.5788, 0.8561, 0.4358], ["O", 0.6287, 0.5556, 0.2468], ["Ga", 0.0844, 0.1658, 0.7606], ["O", 0.8397, 0.059, 0.2256], ["Ga", 0.0377, 0.2598, 0.0295], ["O", 0.03, 0.6777, 0.3679], ["O", 0.3993, 0.4868, 0.2367], ["Si", 0.3313, 0.1632, 0.0586], ["Ga", 0.3539, 0.3339, 0.2673], ["Si", 0.7377, 0.3236, 0.0167], ["Si", 0.5426, 0.0072, 0.6409], ["Si", 0.3867, 0.1925, 0.6154], ["Si", 0.3389, 0.568, 0.136], ["N", 0.6159, 0.922, 0.5545], ["O", 0.0221, 0.1508, 0.1381], ["N", 0.8792, 0.5123, 0.2497], ["Si", 0.7493, 0.528, 0.1806], ["O", 0.0925, 0.1757, 0.4245], ["O", 0.381, 0.1759, 0.7518], ["O", 0.7958, 0.1601, 0.8102], ["O", 0.5421, 0.7471, 0.9803], ["Si", 0.8773, 0.1436, 0.9189], ["O", 0.3736, 0.3261, 0.5896], ["Si", 0.631, 0.1967, 0.5252], ["O", 0.707, 0.5251, 0.4609], ["N", 0.1293, 0.7134, 0.9237], ["N", 0.836, 0.2187, 0.0383], ["O", 0.6385, 0.9021, 0.3225], ["Si", 0.5898, 0.1298, 0.0527], ["Si", 0.7629, 0.0806, 0.7047], ["Si", 0.3925, 0.4956, 0.8924], ["Si", 0.7622, 0.9371, 0.9894], ["O", 0.3285, 0.7532, 0.999], ["Si", 0.3008, 0.2566, 0.8259], ["O", 0.7017, 0.644, 0.8628], ["O", 0.7045, 0.458, 0.678], ["O", 0.6402, 0.0262, 0.7379], ["O", 0.4506, 0.898, 0.122], ["Si", 0.4174, 0.7995, 0.6993], ["O", 0.0202, 0.8764, 0.7928], ["Si", 0.3024, 0.8556, 0.401], ["Si", 0.4442, 0.7722, 0.0704], ["Si", 0.2667, 0.7128, 0.8831], ["O", 0.2905, 0.8926, 0.2699], ["N", 0.9952, 0.834, 0.5717], ["O", 0.4696, 0.6204, 0.3957], ["O", 0.3688, 0.3707, 0.8502], ["N", 0.5243, 0.5388, 0.8644], ["Si", 0.529, 0.1574, 0.2976], ["Ga", 0.6639, 0.4768, 0.8211], ["O", 0.7658, 0.6307, 0.0913], ["Si", 0.5657, 0.6759, 0.8659], ["O", 0.2097, 0.5991, 0.1502], ["O", 0.6249, 0.3303, 0.5142], ["O", 0.8702, 0.0116, 0.956], ["N", 0.2612, 0.34, 0.384], ["O", 0.4924, 0.2822, 0.3072], ["O", 0.8732, 0.28, 0.2486], ["Si", 0.6398, 0.4589, 0.5605], ["O", 0.1448, 0.3655, 0.5441], ["N", 0.5436, 0.7564, 0.7507], ["O", 0.6151, 0.1269, 0.1918], ["Si", 0.1253, 0.3062, 0.4176], ["Si", 0.9168, 0.7258, 0.6292], ["O", 0.3003, 0.1233, 0.5441], ["O", 0.7237, 0.4092, 0.1209], ["Ga", 0.7118, 0.0257, 0.2872], ["O", 0.4589, 0.1211, 0.0306], ["O", 0.9966, 0.6694, 0.7286], ["N", 0.0785, 0.0543, 0.6546], ["O", 0.0408, 0.3808, 0.3412], ["O", 0.2832, 0.0511, 0.1199], ["Si", 0.9344, 0.6472, 0.2801], ["Ga", 0.1034, 0.6735, 0.0745], ["O", 0.7431, 0.1546, 0.5896], ["Si", 0.4987, 0.5866, 0.2688], ["Ga", 0.0987, 0.7804, 0.4624], ["Si", 0.2782, 0.3923, 0.5163], ["Si", 0.8592, 0.7284, 0.0646], ["O", 0.3651, 0.4972, 0.0257], ["O", 0.6315, 0.1357, 0.3932], ["N", 0.0069, 0.1934, 0.8911], ["Si", 0.3656, 0.9759, 0.1969], ["Si", 0.4232, 0.599, 0.5241], ["O", 0.7565, 0.3935, 0.9043], ["N", 0.4369, 0.6704, 0.1696], ["Si", 0.0176, 0.7478, 0.842], ["N", 0.8006, 0.766, 0.7017], ["N", 0.8997, 0.7295, 0.9247], ["O", 0.2677, 0.1904, 0.9422], ["O", 0.4304, 0.9353, 0.6751], ["O", 0.4414, 0.8571, 0.42], ["Ga", 0.1603, 0.0745, 0.5198], ["Si", 0.7584, 0.6497, 0.4459], ["O", 0.7954, 0.8494, 0.0885], ["O", 0.863, 0.9926, 0.6831], ["O", 0.6516, 0.7361, 0.474], ["Si", 0.8924, 0.1709, 0.1692], ["O", 0.3058, 0.5888, 0.8424], ["O", 0.3216, 0.2723, 0.1342], ["Si", 0.7872, 0.7506, 0.8403], ["Si", 0.9562, 0.3898, 0.2364], ["O", 0.6591, 0.0208, 0.0166], ["O", 0.3112, 0.5239, 0.5257], ["O", 0.6219, 0.2511, 0.0055], ["O", 0.021, 0.3869, 0.1131], ["O", 0.3073, 0.7934, 0.781], ["N", 0.9717, 0.7047, 0.1492]]}, "structure_after_r2scan": {"lattice_angstrom": [[11.741, 0.475, 0.15], [0.475, 11.755, -0.043], [0.15, -0.043, 12.036]], "sites_fractional": [["O", 0.5235, 0.5374, 0.5875], ["O", 0.2635, 0.9591, 0.4801], ["O", 0.879, 0.6294, 0.5378], ["N", 0.4997, 0.1466, 0.5913], ["O", 0.3868, 0.7325, 0.5928], ["Si", 0.9904, 0.9356, 0.6606], ["Ga", 0.6548, 0.7971, 0.6466], ["O", 0.8188, 0.6824, 0.3374], ["O", 0.4403, 0.0627, 0.2852], ["O", 0.2438, 0.7514, 0.4139], ["O", 0.1621, 0.282, 0.7774], ["O", 0.6994, 0.8463, 0.8866], ["Si", 0.5921, 0.8534, 0.4322], ["O", 0.6349, 0.5586, 0.2521], ["Ga", 0.0851, 0.155, 0.7498], ["O", 0.8556, 0.0463, 0.2232], ["Ga", 0.0651, 0.2275, 0.0111], ["O", 0.0434, 0.6505, 0.3554], ["O", 0.4042, 0.4958, 0.2447], ["Si", 0.3184, 0.1853, 0.078], ["Ga", 0.368, 0.3424, 0.2739], ["Si", 0.7415, 0.3165, 0.0185], ["Si", 0.5354, 0.0123, 0.641], ["Si", 0.3743, 0.2115, 0.6442], ["Si", 0.3434, 0.5766, 0.1434], ["N", 0.6104, 0.9214, 0.5525], ["O", 0.0355, 0.1228, 0.1194], ["N", 0.8915, 0.5037, 0.2337], ["Si", 0.7555, 0.5275, 0.1782], ["O", 0.1111, 0.185, 0.4233], ["O", 0.3793, 0.1976, 0.7811], ["O", 0.7928, 0.1524, 0.8062], ["O", 0.5275, 0.7303, 0.9739], ["Si", 0.8765, 0.1272, 0.9122], ["O", 0.3603, 0.3479, 0.617], ["Si", 0.6141, 0.1983, 0.5226], ["O", 0.7182, 0.5127, 0.4663], ["N", 0.1237, 0.732, 0.9299], ["N", 0.8322, 0.1973, 0.0367], ["O", 0.6595, 0.888, 0.3205], ["Si", 0.5832, 0.1417, 0.0527], ["Si", 0.7548, 0.0808, 0.6994], ["Si", 0.3916, 0.5022, 0.9004], ["Si", 0.7437, 0.9379, 0.9696], ["O", 0.3151, 0.7804, 0.0128], ["Si", 0.2765, 0.2736, 0.845], ["O", 0.7009, 0.6273, 0.856], ["O", 0.7065, 0.434, 0.6721], ["O", 0.6341, 0.0269, 0.735], ["O", 0.4588, 0.9049, 0.1186], ["Si", 0.4094, 0.8111, 0.7032], ["O", 0.0127, 0.8744, 0.7832], ["Si", 0.3166, 0.8627, 0.3988], ["Si", 0.4397, 0.7776, 0.072], ["Si", 0.2639, 0.7397, 0.8947], ["O", 0.2959, 0.9001, 0.2697], ["N", 0.0003, 0.8157, 0.5677], ["O", 0.4708, 0.6216, 0.4019], ["O", 0.3268, 0.3929, 0.8699], ["N", 0.5247, 0.523, 0.8545], ["Si", 0.5436, 0.1463, 0.292], ["Ga", 0.6695, 0.455, 0.8154], ["O", 0.7602, 0.6392, 0.0961], ["Si", 0.5591, 0.6623, 0.8571], ["O", 0.2093, 0.6091, 0.1521], ["O", 0.6028, 0.3347, 0.5059], ["O", 0.861, 0.991, 0.9388], ["N", 0.2854, 0.3377, 0.4002], ["O", 0.5115, 0.2752, 0.2636], ["O", 0.8946, 0.2682, 0.2384], ["Si", 0.6382, 0.4538, 0.5598], ["O", 0.137, 0.3907, 0.5331], ["N", 0.5372, 0.7503, 0.7471], ["O", 0.6249, 0.097, 0.1813], ["Si", 0.1415, 0.3147, 0.4128], ["Si", 0.9223, 0.7133, 0.6331], ["O", 0.2645, 0.1565, 0.6066], ["O", 0.7336, 0.4117, 0.1155], ["Ga", 0.7364, 0.9658, 0.2233], ["O", 0.4487, 0.1487, 0.038], ["O", 0.0018, 0.662, 0.7367], ["N", 0.0702, 0.0466, 0.6413], ["O", 0.0677, 0.3767, 0.3145], ["O", 0.282, 0.0681, 0.1324], ["Si", 0.9403, 0.6339, 0.2742], ["Ga", 0.1024, 0.6913, 0.0777], ["O", 0.7278, 0.1614, 0.5919], ["Si", 0.5005, 0.594, 0.274], ["Ga", 0.0964, 0.75, 0.4536], ["Si", 0.2756, 0.4078, 0.5249], ["Si", 0.8509, 0.732, 0.0665], ["O", 0.3846, 0.5065, 0.0346], ["O", 0.6215, 0.1338, 0.4], ["N", 0.0092, 0.1608, 0.8846], ["Si", 0.3699, 0.9845, 0.2012], ["Si", 0.4189, 0.6104, 0.5287], ["O", 0.7656, 0.3761, 0.9023], ["N", 0.4349, 0.68, 0.1756], ["Si", 0.0127, 0.7509, 0.8433], ["N", 0.7986, 0.7572, 0.7027], ["N", 0.8915, 0.7302, 0.9268], ["O", 0.2394, 0.213, 0.9671], ["O", 0.4255, 0.9466, 0.6834], ["O", 0.4585, 0.8433, 0.4042], ["Ga", 0.1699, 0.081, 0.5229], ["Si", 0.7715, 0.6341, 0.4545], ["O", 0.7705, 0.8638, 0.0892], ["O", 0.8548, 0.9842, 0.6655], ["O", 0.6621, 0.729, 0.4833], ["Si", 0.9053, 0.1539, 0.1595], ["O", 0.3176, 0.6146, 0.8573], ["O", 0.2978, 0.2964, 0.1519], ["Si", 0.7789, 0.736, 0.8387], ["Si", 0.9754, 0.3738, 0.2165], ["O", 0.6417, 0.0345, 0.9847], ["O", 0.3056, 0.541, 0.5281], ["O", 0.6154, 0.2661, 0.0193], ["O", 0.033, 0.3615, 0.0913], ["O", 0.2996, 0.8168, 0.7906], ["N", 0.9628, 0.7127, 0.1523]]}, "run_times": ["r²SCAN and HSE06 on the channel's crystal in our DFT code (8 atoms): 91 s on 16 vCPUs (AMD EPYC).", "melt, quench and vibrations of the glass with PET-MAD, 6 runs (120 atoms): 1,147 to 1,505 s each on 4 vCPUs (Intel Xeon).", "r²SCAN relaxation of the glass in our DFT code, 6 runs (120 atoms): 167 to 395 s each on 16 vCPUs (AMD EPYC).", "levels of the glass in our DFT code, once with HSE06 and twice with dielectric-dependent PBE0, 6 runs (120 atoms): 233 to 493 s each on 16 vCPUs (AMD EPYC, Intel Xeon).", "melt and quench of the insulator on the channel with PET-MAD, 10 runs (263 atoms): 577 to 1,723 s each on 16 vCPUs (AMD EPYC, Intel Xeon).", "r²SCAN relaxation of the stack in our DFT code, 10 runs (263 atoms): 332 to 849 s each on 16 vCPUs (Intel Xeon)."]}